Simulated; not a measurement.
{"formula": "CrPd14Sn", "space_group": "P4/mmm", "property": "Bader charges", "method": {"name": "r²SCAN, with Bader's analysis of the density", "program": "our DFT code", "known_error": "In our tests on over 100 crystals, our DFT code's and VASP's mean charges of an element differed by 0.01 e in the median, and by about 0.3 e at most, in perchlorates, where our DFT code's match a calculation with all the electrons."}, "notes": ["Sites are numbered by element in the order of the structure's list, and are given only where an element's atoms differ by 0.05 e or more.", "A Bader charge is not an oxidation state: in a salt it's usually smaller, and in an alloy it also counts how the atoms share the space.", "Our own script averages the atoms' charges, and gives any maximum of the density on a bond between two like atoms of a non-metal or metalloid to those atoms.", "Electrons between the atoms, as in an electride, count as an atom's unless the density has a maximum there.", "The values leave out spin–orbit coupling.", "The remaining notes are on the crystal's structure and ground state.", "r²SCAN puts the magnetic metals Cr, Fe and Co too low in energy beside many of their compounds, so one that has been made can seem unstable, most of all where that element is among its competing phases.", "r²SCAN can give a metal moments that are too large, or that the real one lacks, and can choose the wrong order."], "caution": "The crystal's structure or ground state is in some doubt; see the notes after the results.", "values": {"mean_charges_e": {"Cr": 1.04, "Pd": -0.14, "Sn": 0.95}, "charges_of_unlike_sites_e": {"Pd1": -0.03, "Pd2": -0.03, "Pd3": -0.04, "Pd4": -0.26, "Pd5": -0.17}, "mean_basin_volumes_Å3": {"Cr": 10.8, "Pd": 15.5, "Sn": 14.6}}, "structure": {"cell": {"a": 5.569, "c": 7.81}, "sites": [["Cr", "1a", 0, 0, 0], ["Pd", "1b", 0, 0, 0.5], ["Pd", "1d", 0.5, 0.5, 0.5], ["Pd", "2e", 0, 0.5, 0.5], ["Pd", "2f", 0, 0.5, 0], ["Pd", "8r", 0.248, 0.248, 0.2482], ["Sn", "1c", 0.5, 0.5, 0]], "relaxed_in": "r²SCAN", "starting_structure": "a calculated one from the Alexandria database"}, "ground_state": {"method": "r²SCAN", "program": "our DFT code", "energy_above_hull_meV_per_atom": 16, "magnetic_order": "ferromagnetic", "kind_of_order_is_decided_in_this_method": false}, "notes_on_the_results": {"notes": ["The remaining notes are on the crystal's structure and ground state.", "The magnetic order is undecided, since the lowest states are too close to rank with confidence."]}, "run_times": {"this_property": ["Our DFT code, r²SCAN single point with Bader charges (16 atoms, 864 k-points, spin-polarised): 2.3 min on 16 vCPUs (Intel Xeon)."]}}